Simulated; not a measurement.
{"formula": "TaNb2As", "space_group": "I-4", "property": "plasma frequency and Fermi velocity", "method": {"name": "r²SCAN", "program": "The DFT code and BoltzTraP2 26.3.1", "known_error": "In our tests on 28 metals, its plasma frequencies missed the measured ones by 13% in the median and were mostly too high, most of all in the magnets Fe and FeSn, at 1.7 and 2.6 times the measured."}, "notes": ["BoltzTraP2 interpolated the bands from 294 irreducible k-points. The sums over the Fermi surface are at 300 K, without spin–orbit coupling. The plasma frequency is Drude's, unscreened. All electrons are taken to have one mean free path λ, which isn't calculated. Correlations that make electrons heavier are left out."], "structure": {"cell": {"a": 10.352, "c": 5.165}, "sites": [["Ta", "8g", 0.191, 0.2166, 0.2444], ["Nb", "8g", 0.0156, 0.6442, 0.987], ["Nb", "8g", 0.0834, 0.0961, 0.763], ["As", "8g", 0.0269, 0.7089, 0.4872]], "relaxed_in": "r²SCAN", "starting_structure": "a calculated one from the Alexandria database"}, "values": {"plasma_frequency_eV": 1.6, "rms_fermi_velocity_1e5_m_per_s": 1.77, "resistivity_times_mean_free_path_1e-16_ohm_m2": 37.3, "lowest_plasma_frequency_eV": 1.49, "highest_plasma_frequency_eV": 1.8, "resistivity_times_mean_free_path_along_best_axis_1e-16_ohm_m2": 33.8, "resistivity_times_mean_free_path_along_worst_axis_1e-16_ohm_m2": 39.3}, "ground_state": {"method": "r²SCAN", "program": "dft", "energy_above_hull_meV_per_atom": 21, "magnetic_order": "none"}, "notes_on_the_results": {"notes": ["The plasma frequency is 1.49 eV in the ab plane and 1.80 along c, with a root mean square of 1.60. On their own k-mesh, these sums have 0.54 states per eV and atom at the Fermi level.", "The resistivity times λ is 39.3 × 10⁻¹⁶ Ω m² in the ab plane and 33.8 along c, with a harmonic mean of 37.3."]}, "run_times": {"this_property": ["r²SCAN single point with band energies, 5 runs (16 atoms, 160 k-points): from 16 s (bands at 50 k-points) to 87 s (bands at 320 k-points) on 16 vCPUs (AMD EPYC), summing to 3.8 min.", "BoltzTraP2, band interpolation and Boltzmann transport, 3 runs (16 atoms): from 3 s (8 bands, 50 irreducible k-points) to 4 s (9 bands, 143 irreducible k-points) on 4 vCPUs (AMD EPYC), summing to 10 s.", "Together these used 62 vCPU-minutes."]}}